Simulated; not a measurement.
{"property": "energy of a planar fault", "host": "SiC", "host_structure": "4H", "fault": "stacking fault (4,2) on (0 0 0 1)", "series": ["The stacking fault (4,2) on (0 0 0 1) in 4H crystals", "Planar faults in 4H-SiC"], "definition": "The energy is the excess over the perfect crystal, for each unit of the fault's area. The fault's numbers are Zhdanov's, counted towards the Si face. A negative energy means that the faulted crystal lies below the perfect one.", "method": "r²SCAN in our DFT code, with plane waves and PAW, in a periodic cell of 36 atoms with no vacuum, and one fault in its 45 Å. The stacking defines the structure, so none was searched for. The atoms and the cell relaxed along the normal, keeping the threefold symmetry. The plane waves faded out smoothly about a cutoff of 390 eV, with Gaussian smearing of 0.01 eV, and energies are taken to zero width. It was relaxed on 9×9×1 k-points, and its energy is on 15×15×1. Our DFT code's search for lower electronic states ran on each final structure, and included magnetic ones. HSE06, PBEsol and LDA repeated it as single points on r²SCAN's structures, at 390, 390 and 390 eV. The structures were scaled by 1.000 for PBEsol and 0.994 for LDA, which brings the pure host to that functional's own volume. HSE06 took the coarser mesh, and its energies add r²SCAN's change from that to the finer one. TASK gave band edges alone. As one of a random few per cent, r²SCAN's single points were repeated in VASP 6.6.1, at 520 eV and from our DFT code's moments, on the coarser mesh and with our DFT code's change to the finer one added. There is no spin–orbit coupling, and no vibration or temperature. Neighbours are listed out to 2.30 Å, or to 1.22 times the nearest one's distance if that is more.", "known_errors": "Against measured intrinsic, I2 and single Shockley faults in 20 semiconductors, the median error was 10% (6 mJ/m²) in r²SCAN, 11% in HSE06, 18% in PBEsol and 29% in LDA. r²SCAN missed by a factor of 1.7 to 4.6 in ZnO, where it was low, and in GaN, InN, BeO, ZnS and ZnSe, where it was high. Other stackings' energies weren't checked. Cells half as long again moved 14 faults' energies by 1.2 mJ/m² (0.5%) on average, and at most by 9 (2.5%).", "fault_energy_mJ_per_m2": {"r2SCAN": -1.4, "HSE06": 3.7, "PBEsol": 8.1, "LDA": 7.4, "r2SCAN in VASP": -2.0}, "agreement": "A method is within 2 of zero, so the sign is unsure. They span 10.1, or 223% of their mean size.", "band_edges": {"about": "These are one-electron levels of the repeated cell, with no exciton. Each shift is from the perfect crystal's edge, aligned by the atoms' potentials midway between faults, and a narrowing over the gap means that the bands overlap. r²SCAN looked for the edges at the crystal's valleys and along lines of the plane's zone, and the other functionals took its best k-points, which are in the cell's first two reciprocal vectors. A share is a level's within 8 Å of a fault's middle, where 33% of the atoms lie. A level that the fault binds weakly or repels depends on the faults' spacing, and on the field that their steps of potential leave between them. A shift away from the gap comes from the repetition, and a lone fault has none. Against 12 measured falls of an exciton's energy at stacking faults, HSE06's narrowing had a median error of 23% (0.03 eV). It was within 15% for six of seven faults in 4H-SiC and 78% too large for the (4,1) fault, and 31 to 52% too small in GaN, ZnO and GaAs. Other boundaries' levels weren't checked. Cells half as long again moved five narrowings by 0.02 eV (14%) on average, and more than doubled 3C-SiC's, which is polar.", "HSE06": {"perfect_gap_eV": 3.139, "narrowing_eV": 0.436, "last_filled_level": {"shift_eV": 0.011, "share_near_a_fault": 0.3, "k_in_the_plane": [0.0, 0.0]}, "first_empty_level": {"shift_eV": -0.425, "share_near_a_fault": 0.96, "k_in_the_plane": [0.5, 0.0]}}, "r2SCAN": {"perfect_gap_eV": 2.607, "narrowing_eV": 0.415, "last_filled_level": {"shift_eV": 0.012, "share_near_a_fault": 0.31, "k_in_the_plane": [0.0, 0.0]}, "first_empty_level": {"shift_eV": -0.403, "share_near_a_fault": 0.96, "k_in_the_plane": [0.5, 0.0]}}, "TASK": {"perfect_gap_eV": 2.961, "narrowing_eV": 0.456, "last_filled_level": {"shift_eV": 0.015, "share_near_a_fault": 0.32, "k_in_the_plane": [0.0, 0.0]}, "first_empty_level": {"shift_eV": -0.441, "share_near_a_fault": 0.96, "k_in_the_plane": [0.5, 0.0]}}, "agreement_on_the_narrowing": "The methods agree on the sign. They span 0.041, or 9% of their mean size."}, "rise_in_an_electron's_potential_energy_across_the_fault_towards_the_cation_face_eV": {"r2SCAN": -0.128, "HSE06": -0.13, "PBEsol": -0.125, "LDA": -0.125}, "at_the_fault_r2SCAN": {"energy_for_each_cell_of_the_plane_meV": -0.7, "area_of_that_cell_ang2": 8.2, "on_the_coarser_mesh_mJ_per_m2": -1.4, "expansion_along_the_normal_ang": -0.008, "layers_by_cubic_or_hexagonal_stacking": "chchchchccchchchch", "nearest_inequivalent_atoms": [{"element": "C", "height_ang": -4.09, "stacking": "hexagonal", "neighbours_ang": "3 Si at 1.883, 1 Si at 1.894", "bader_charge_e": -2.89}, {"element": "Si", "height_ang": -3.46, "stacking": "cubic", "neighbours_ang": "3 C at 1.883, 1 C at 1.889", "bader_charge_e": 2.9}, {"element": "C", "height_ang": -1.57, "stacking": "cubic", "neighbours_ang": "3 Si at 1.884, 1 Si at 1.889", "bader_charge_e": -2.89}, {"element": "Si", "height_ang": -0.95, "stacking": "cubic", "neighbours_ang": "3 C at 1.884, 1 C at 1.889", "bader_charge_e": 2.89}, {"element": "C", "height_ang": 0.94, "stacking": "cubic", "neighbours_ang": "3 Si at 1.884, 1 Si at 1.889", "bader_charge_e": -2.89}, {"element": "Si", "height_ang": 1.57, "stacking": "cubic", "neighbours_ang": "3 C at 1.884, 1 C at 1.889", "bader_charge_e": 2.89}, {"element": "C", "height_ang": 3.46, "stacking": "cubic", "neighbours_ang": "4 Si at 1.887", "bader_charge_e": -2.89}, {"element": "Si", "height_ang": 4.09, "stacking": "hexagonal", "neighbours_ang": "3 C at 1.886, 1 C at 1.895", "bader_charge_e": 2.89}]}, "perfect_crystal_r2SCAN": {"space_group": "P6_3mc (186)", "unstrained_cell_to_which_the_indices_refer": {"a_ang": 3.078, "b_ang": 3.078, "c_ang": 10.076, "alpha": 90.0, "beta": 90.0, "gamma": 120.0}, "bulk_modulus_at_fixed_shape_and_sites_GPa": 227, "unstrained_gap_eV": 2.61, "atoms": [{"element": "C", "neighbours_ang": "3 Si at 1.883, 1 Si at 1.895", "bader_charge_e": -2.89}, {"element": "Si", "neighbours_ang": "3 C at 1.883, 1 C at 1.889", "bader_charge_e": 2.9}, {"element": "C", "neighbours_ang": "4 Si at 1.887", "bader_charge_e": -2.89}, {"element": "Si", "neighbours_ang": "3 C at 1.886, 1 C at 1.895", "bader_charge_e": 2.89}]}, "structure_r2SCAN": {"space_group": "R3m (160)", "cell_ang": [[3.078, 0.0, 0.0], [1.539, 2.665, 0.0], [-1.539, -0.888, 45.337]], "atoms_ang": ["Si 0.000 0.000 0.004", "C 0.000 0.000 1.892", "Si 1.539 0.888 2.523", "C 1.539 0.888 4.418", "Si 0.000 0.000 5.042", "C 0.000 0.000 6.930", "Si 3.078 1.777 7.562", "C 3.078 1.777 9.456", "Si 0.000 0.000 10.080", "C 0.000 0.000 11.968", "Si 1.539 0.888 12.600", "C 1.539 0.888 14.494", "Si 0.000 0.000 15.118", "C 0.000 0.000 17.007", "Si 3.078 1.777 17.638", "C 3.078 1.777 19.532", "Si 0.000 0.000 20.157", "C 0.000 0.000 22.046", "Si 1.539 0.888 22.672", "C 1.539 0.888 24.562", "Si 3.078 1.777 25.187", "C 3.078 1.777 27.076", "Si 0.000 0.000 27.707", "C 0.000 0.000 29.602", "Si 3.078 1.777 30.226", "C 3.078 1.777 32.114", "Si 1.539 0.888 32.745", "C 1.539 0.888 34.640", "Si 3.078 1.777 35.264", "C 3.078 1.777 37.152", "Si 0.000 0.000 37.783", "C 0.000 0.000 39.678", "Si 3.078 1.777 40.302", "C 3.078 1.777 42.190", "Si 1.539 0.888 42.822", "C 1.539 0.888 44.716"]}, "run_times": ["r²SCAN relaxation of the perfect crystal, in our DFT code (8 atoms): 12 s on 8 vCPUs (AMD EPYC).", "r²SCAN relaxation of a fault, with single points of it and of the perfect crystal, in our DFT code (36 atoms): 65 s on 16 vCPUs (AMD EPYC).", "HSE06 single points on r²SCAN's structures, in our DFT code (36 atoms): 407 s on 16 vCPUs (AMD EPYC).", "PBEsol search for the perfect crystal's volume, in our DFT code (8 atoms): 4 s on 8 vCPUs (AMD EPYC).", "PBEsol single points on r²SCAN's structures, in our DFT code (36 atoms): 30 s on 16 vCPUs (AMD EPYC).", "LDA search for the perfect crystal's volume, in our DFT code (8 atoms): 5 s on 8 vCPUs (AMD EPYC).", "LDA single points on r²SCAN's structures, in our DFT code (36 atoms): 29 s on 16 vCPUs (AMD EPYC).", "TASK single points on r²SCAN's structures, in our DFT code (36 atoms): 70 s on 16 vCPUs (AMD EPYC)."]}